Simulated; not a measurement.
{"formula": "Sc3RhGa12", "space_group": "P4/mmm", "property": "relaxed structure and formation energy", "method": {"name": "r²SCAN", "program": "dft", "known_error": "On alloys and other crystals with few anions or none in our tests, it missed measured formation enthalpies by 0.05 eV per atom and volumes by 1.5% on average. Its competing phases and elements may have used any of our builds. Put on one zero, their energies agreed within 0.13 meV per atom in nine of ten, but about one magnetic run in fifty ended in another state."}, "notes": ["A learned potential took the relaxation's first steps, and DFT finished it. No distortion of lower symmetry was looked for, except any that an order of spins or orbitals brings, so the crystal may be unstable against one.", "The hull is built from a list of measured and predicted phases of these elements, in the same method. Most of those were relaxed by a learned potential and then loosely by DFT, which in a few left the potential's cell as it was.", "In our tests the cohesive energies of 22 transition metals missed by 0.4 eV per atom on average, and a compound carries its elements' errors in proportion.", "The states at the Fermi level are averaged over about 0.1 eV.", "A label such as Sc1 counts that element's sites, in the structure's order.", "The formation energy is relative to hcp Sc (ferromagnetic in r²SCAN, unlike the real metal; the moments lower that metal by about 40 meV per Sc atom), fcc Rh and α-Ga.", "Our list of phases has no other structure of this formula, so none was compared."], "values": {"formation_energy_eV_per_atom": -0.422, "energy_above_hull_meV_per_atom": 90, "cohesive_energy_eV_per_atom": 3.65, "band_gap_eV": 0.0, "states_at_fermi_level_per_eV_per_atom": 0.38, "unenhanced_sommerfeld_coefficient_mJ_per_K2_per_mol_of_atoms": 0.9, "density_g_per_cm3": 6.8, "volume_Å3_per_atom": 16.39, "magnetic_order": "none", "dimensions_of_bonding": 3, "is_polar": false, "nearest_neighbours_Å": {"Ga–Ga": 2.69, "Rh–Ga": 2.69, "Sc–Ga": 2.88}, "neighbours": {"Sc1 and Sc2": "12 Ga at 2.88 to 2.91 Å [cuboctahedron]", "Rh": "12 Ga (8 at 2.69 and 4 at 2.88 Å) [cuboctahedron]", "Ga1, Ga3 and Ga4": "4 Sc at 2.88 Å and 8 Ga at 2.88 to 2.91 Å [cuboctahedron]", "Ga2": "8 Ga at 2.69 Å and 4 Rh at 2.88 Å [cuboctahedron]", "Ga5": "2 Rh at 2.69 Å, 8 Ga (2 at 2.69, 4 at 2.88 and 2 at 2.91 Å) and 2 Sc at 2.91 Å [cuboctahedron]"}, "shortest_distances_of_other_pairs_Å": {"Sc–Rh": 3.85}, "lowest_mixture_of_other_formulas": [{"formula": "ScGa3", "space_group": "Pm-3m", "share_of_atoms": 0.5, "formation_energy_eV_per_atom": -0.513, "structure_is_from": "the Materials Project"}, {"formula": "ScRhGa5", "space_group": "P4/mmm", "share_of_atoms": 0.438, "formation_energy_eV_per_atom": -0.584, "structure_is_by_analogy": true}, {"formula": "Ga", "share_of_atoms": 0.062}], "energy_above_that_mixture_meV_per_atom": 90}, "structure": {"cell": {"a": 4.067, "c": 15.855}, "sites": [["Sc", "1a", 0, 0, 0], ["Sc", "2g", 0, 0, 0.2571], ["Rh", "1b", 0, 0, 0.5], ["Ga", "1c", 0.5, 0.5, 0], ["Ga", "1d", 0.5, 0.5, 0.5], ["Ga", "2h", 0.5, 0.5, 0.2574], ["Ga", "4i", 0, 0.5, 0.1285], ["Ga", "4i", 0, 0.5, 0.3888]], "relaxed_in": "r²SCAN", "before_relaxation": {"source": "a calculated one from the Alexandria database", "space_group": "P4/mmm", "cell": {"a": 4.156, "c": 15.755}, "sites": [["Sc", "1a", 0, 0, 0], ["Sc", "2g", 0, 0, 0.2599], ["Rh", "1b", 0, 0, 0.5], ["Ga", "1c", 0.5, 0.5, 0], ["Ga", "1d", 0.5, 0.5, 0.5], ["Ga", "2h", 0.5, 0.5, 0.2603], ["Ga", "4i", 0, 0.5, 0.1295], ["Ga", "4i", 0, 0.5, 0.3888]]}}, "notes_on_the_results": {"notes": ["No lower state came from starting with parallel or opposed spins."]}, "run_times": {"relaxation_and_ground_state": ["The learned potential PET-MAD, first guess at the structure, which DFT may not use (16 atoms): 13 s on 4 vCPUs (AMD EPYC).", "r²SCAN single point, 4 runs (16 atoms): from 15 s (144 k-points, light settings) to 33 s (144 k-points, spin-polarised, light settings) on 4 vCPUs (Intel Xeon), summing to 98 s.", "r²SCAN single point, 4 runs: from 15 s (16 atoms, 768 k-points) to 45 s (32 atoms, 72 k-points, spin-polarised, light settings) on 16 vCPUs (Intel Xeon), summing to 1.8 min.", "r²SCAN relaxation, 2 runs (16 atoms): 6 s (243 k-points, 5 steps) and 36 s (768 k-points, 4 steps) on 16 vCPUs.", "r²SCAN single point with band energies (16 atoms, 196 k-points, bands at 103 k-points): 27 s on 16 vCPUs (Intel Xeon).", "Together these used 54 vCPU-minutes."]}}